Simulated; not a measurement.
{"series": "A free film of tetragonal (P4₂/nmc) ZrO2 with (001) faces, 6 layers of cations thick, at its crystal's own lattice, with both faces ended alike", "what_changes": "the ending", "about": "These values are gathered from the members' own records, and the series may have further members that aren't given here. A pair of members is compared in the methods that have both. The methods disagree on it if two put it in opposite orders, each by more than any stated margin, and it's otherwise too close to tell if one is within that margin. Signs are counted likewise. A percentage is null where the mean size is within the margin. Agreement between methods doesn't show that they're right.", "quantities": [{"quantity": "the film's gap, in eV", "methods_and_checks": [{"for": ["bare"], "about": "Single points, in VASP unless another code is named, on r²SCAN+rVV10 structures that the learned potential PET-MAD searched, at 0 K with static nuclei. One-shot HSE06 is HSE06's energy and levels on r²SCAN+rVV10's orbitals, without self-consistency. The crystals' ionisation energies in HSE06, one-shot or self-consistent, against 9 from photoemission on oxides and GaN: 7% off on average (our mark is 10%), and 3 are too large in size; the changes between them are 71% off (mark 50%), and 24 of 27 go the right way. This missed our marks. A search with twice the effort, from another seed, found a lower form, by over 0.02 J/m², in 0 of 40 bare films that keep their phase. The largest gain was 0.00 J/m², or 0% of their mean surface energy. The records give the forms so found, but a film with no such start may have missed as much. One-shot gaps are wider than self-consistent ones by 10% in TiO2, 32% in CeO2, and within 5% of them in our other compounds that had both."}, {"for": ["1 × (H2O taken up) on each face", "2 × (H2O taken up) on each face", "3 × (H2O taken up) on each face", "4 × (H2O taken up) on each face", "1 × (HF taken up) on each face", "2 × (HF taken up) on each face", "1 × (HCl taken up) on each face", "2 × (HCl taken up) on each face", "1 × (NH3 taken up) on each face", "2 × (NH3 taken up) on each face", "1 × (O replaced by NH) on each face", "2 × (O replaced by NH) on each face"], "about": "Single points, in VASP unless another code is named, on r²SCAN+rVV10 structures that the learned potential PET-MAD searched, at 0 K with static nuclei. One-shot HSE06 is HSE06's energy and levels on r²SCAN+rVV10's orbitals, without self-consistency. The crystals' ionisation energies in HSE06, one-shot or self-consistent, against 9 from photoemission on oxides and GaN: 7% off on average (our mark is 10%), and 3 are too large in size; the changes between them are 71% off (mark 50%), and 24 of 27 go the right way. This missed our marks. A search with twice the effort, from another seed, found a lower form, by over 0.02 J/m², in 3 of 34 films with an ending or moved ions that keep their phase. The largest gain was 0.09 J/m², or 8% of their mean surface energy. The records give the forms so found, but a film with no such start may have missed as much. With hydrogen on the faces, the levels depend on which of several nearly tied arrangements is lowest. In 33 of our first 94 watered films with several forms, those within 0.1 eV of each other differed by over 0.5 eV in the vacuum's step, and by up to 1.9 eV, or 30% of an ionisation energy. One-shot gaps are wider than self-consistent ones by 10% in TiO2, 32% in CeO2, and within 5% of them in our other compounds that had both."}, {"for": ["1 × (O replaced by 2 F) on each face", "2 × (O replaced by 2 F) on each face", "1 × (O replaced by 2 Cl) on each face", "1 × (3 O replaced by 2 N) on each face", "1 × (O added as a peroxide) on each face", "2 × (O added as a peroxide) on each face"], "about": "Single points, in VASP unless another code is named, on r²SCAN+rVV10 structures that the learned potential PET-MAD searched, at 0 K with static nuclei. One-shot HSE06 is HSE06's energy and levels on r²SCAN+rVV10's orbitals, without self-consistency. The crystals' ionisation energies in HSE06, one-shot or self-consistent, against 9 from photoemission on oxides and GaN: 7% off on average (our mark is 10%), and 3 are too large in size; the changes between them are 71% off (mark 50%), and 24 of 27 go the right way. This missed our marks. A search with twice the effort, from another seed, found a lower form, by over 0.02 J/m², in 3 of 34 films with an ending or moved ions that keep their phase. The largest gain was 0.09 J/m², or 8% of their mean surface energy. The records give the forms so found, but a film with no such start may have missed as much. One-shot gaps are wider than self-consistent ones by 10% in TiO2, 32% in CeO2, and within 5% of them in our other compounds that had both."}], "members": [{"member": "bare", "note": "A film that we count as having left this phase is 0.03 J/m² lower in r²SCAN+rVV10.", "r²SCAN+rVV10": 3.91, "one-shot HSE06": 5.13, "HSE06": 5.01}, {"member": "1 × (H2O taken up) on each face", "note": "It has left its phase, as it was cut, and its middle fits the polar orthorhombic (Pca2₁) crystal. The bare film that its change counts from is only metastable, 0.03 J/m² over one that has left the phase, in r²SCAN+rVV10.", "r²SCAN+rVV10": 4.44, "one-shot HSE06": 5.69, "HSE06": 5.57}, {"member": "2 × (H2O taken up) on each face", "note": "A film that we count as having left this phase is 0.29 J/m² lower in r²SCAN+rVV10. Any faces with which it leaves its phase are passed over, so its faces needn't be those that it has at other thicknesses. The bare film that its change counts from is only metastable, 0.03 J/m² over one that has left the phase, in r²SCAN+rVV10.", "r²SCAN+rVV10": 4.52, "one-shot HSE06": 5.78, "HSE06": 5.67}, {"member": "3 × (H2O taken up) on each face", "note": "A film that we count as having left this phase is 0.28 J/m² lower in r²SCAN+rVV10. Any faces with which it leaves its phase are passed over, so its faces needn't be those that it has at other thicknesses. The bare film that its change counts from is only metastable, 0.03 J/m² over one that has left the phase, in r²SCAN+rVV10. Some of its molecules are on no cation, and its levels depend on how those are turned, so they aren't compared."}, {"member": "4 × (H2O taken up) on each face", "note": "A film that we count as having left this phase is 0.24 J/m² lower in r²SCAN+rVV10. Any faces with which it leaves its phase are passed over, so its faces needn't be those that it has at other thicknesses. The bare film that its change counts from is only metastable, 0.03 J/m² over one that has left the phase, in r²SCAN+rVV10. Some of its molecules are on no cation, and its levels depend on how those are turned, so they aren't compared."}, {"member": "1 × (HF taken up) on each face", "note": "It has left its phase, as it was cut. The bare film that its change counts from is only metastable, 0.03 J/m² over one that has left the phase, in r²SCAN+rVV10.", "r²SCAN+rVV10": 4.55, "one-shot HSE06": 5.76, "HSE06": 5.67}, {"member": "2 × (HF taken up) on each face", "note": "A film that we count as having left this phase is 0.45 J/m² lower in r²SCAN+rVV10. Any faces with which it leaves its phase are passed over, so its faces needn't be those that it has at other thicknesses. The bare film that its change counts from is only metastable, 0.03 J/m² over one that has left the phase, in r²SCAN+rVV10.", "r²SCAN+rVV10": 4.39, "one-shot HSE06": 5.7, "HSE06": 5.55}, {"member": "1 × (HCl taken up) on each face", "note": "It has left its phase, as it was cut, and its middle fits the monoclinic (P2₁/c) crystal. The bare film that its change counts from is only metastable, 0.03 J/m² over one that has left the phase, in r²SCAN+rVV10.", "r²SCAN+rVV10": 3.81, "one-shot HSE06": 4.95, "HSE06": 4.83}, {"member": "2 × (HCl taken up) on each face", "note": "A film that we count as having left this phase is 0.02 J/m² lower in r²SCAN+rVV10. The bare film that its change counts from is only metastable, 0.03 J/m² over one that has left the phase, in r²SCAN+rVV10.", "r²SCAN+rVV10": 3.58, "one-shot HSE06": 4.73, "HSE06": 4.55}, {"member": "1 × (NH3 taken up) on each face", "note": "It has left its phase, as it was cut. The bare film that its change counts from is only metastable, 0.03 J/m² over one that has left the phase, in r²SCAN+rVV10.", "r²SCAN+rVV10": 4.52, "one-shot HSE06": 5.62, "HSE06": 5.45}, {"member": "2 × (NH3 taken up) on each face", "note": "A film that we count as having left this phase is 0.11 J/m² lower in r²SCAN+rVV10. The first empty level of the film lies so near the vacuum's that it may be a state of the vacuum. Any faces with which it leaves its phase are passed over, so its faces needn't be those that it has at other thicknesses. The bare film that its change counts from is only metastable, 0.03 J/m² over one that has left the phase, in r²SCAN+rVV10.", "r²SCAN+rVV10": 3.98, "one-shot HSE06": 4.61, "HSE06": 4.51}, {"member": "1 × (O replaced by 2 F) on each face", "note": "It has left its phase, as it was cut. The bare film that its change counts from is only metastable, 0.03 J/m² over one that has left the phase, in r²SCAN+rVV10.", "r²SCAN+rVV10": 4.46, "one-shot HSE06": 5.72, "HSE06": 5.6}, {"member": "2 × (O replaced by 2 F) on each face", "note": "A film that we count as having left this phase is 0.38 J/m² lower in r²SCAN+rVV10. Any faces with which it leaves its phase are passed over, so its faces needn't be those that it has at other thicknesses. The bare film that its change counts from is only metastable, 0.03 J/m² over one that has left the phase, in r²SCAN+rVV10.", "r²SCAN+rVV10": 4.44, "one-shot HSE06": 5.75, "HSE06": 5.6}, {"member": "1 × (O replaced by 2 Cl) on each face", "note": "A film that we count as having left this phase is 0.63 J/m² lower in r²SCAN+rVV10. Any faces with which it leaves its phase are passed over, so its faces needn't be those that it has at other thicknesses. The bare film that its change counts from is only metastable, 0.03 J/m² over one that has left the phase, in r²SCAN+rVV10."}, {"member": "1 × (O replaced by NH) on each face", "note": "The bare film that its change counts from is only metastable, 0.03 J/m² over one that has left the phase, in r²SCAN+rVV10.", "r²SCAN+rVV10": 3.03, "one-shot HSE06": 4.01, "HSE06": 3.92}, {"member": "2 × (O replaced by NH) on each face", "note": "The bare film that its change counts from is only metastable, 0.03 J/m² over one that has left the phase, in r²SCAN+rVV10.", "r²SCAN+rVV10": 3.09, "one-shot HSE06": 4.06, "HSE06": 3.98}, {"member": "1 × (3 O replaced by 2 N) on each face", "note": "A film that we count as having left this phase is 0.60 J/m² lower in r²SCAN+rVV10. Any faces with which it leaves its phase are passed over, so its faces needn't be those that it has at other thicknesses. The bare film that its change counts from is only metastable, 0.03 J/m² over one that has left the phase, in r²SCAN+rVV10.", "r²SCAN+rVV10": 2.19, "one-shot HSE06": 3.01, "HSE06": 2.92}, {"member": "1 × (O added as a peroxide) on each face", "note": "The bare film that its change counts from is only metastable, 0.03 J/m² over one that has left the phase, in r²SCAN+rVV10.", "r²SCAN+rVV10": 3.73, "one-shot HSE06": 5.12, "HSE06": 4.99}, {"member": "2 × (O added as a peroxide) on each face", "note": "The bare film that its change counts from is only metastable, 0.03 J/m² over one that has left the phase, in r²SCAN+rVV10.", "r²SCAN+rVV10": 3.0, "one-shot HSE06": 4.4, "HSE06": 4.24}]}, {"quantity": "the crystal's ionisation energy through the film's faces, as their mean, in eV", "methods_and_checks": [{"for": ["bare"], "about": "Single points, in VASP unless another code is named, on r²SCAN+rVV10 structures that the learned potential PET-MAD searched, at 0 K with static nuclei. One-shot HSE06 is HSE06's energy and levels on r²SCAN+rVV10's orbitals, without self-consistency. The crystals' ionisation energies in HSE06, one-shot or self-consistent, against 9 from photoemission on oxides and GaN: 7% off on average (our mark is 10%), and 3 are too large in size; the changes between them are 71% off (mark 50%), and 24 of 27 go the right way. This missed our marks. A search with twice the effort, from another seed, found a lower form, by over 0.02 J/m², in 0 of 40 bare films that keep their phase. The largest gain was 0.00 J/m², or 0% of their mean surface energy. The records give the forms so found, but a film with no such start may have missed as much. One-shot gaps are wider than self-consistent ones by 10% in TiO2, 32% in CeO2, and within 5% of them in our other compounds that had both."}, {"for": ["1 × (H2O taken up) on each face", "2 × (H2O taken up) on each face", "3 × (H2O taken up) on each face", "4 × (H2O taken up) on each face", "1 × (HF taken up) on each face", "2 × (HF taken up) on each face", "1 × (HCl taken up) on each face", "2 × (HCl taken up) on each face", "1 × (NH3 taken up) on each face", "2 × (NH3 taken up) on each face", "1 × (O replaced by NH) on each face", "2 × (O replaced by NH) on each face"], "about": "Single points, in VASP unless another code is named, on r²SCAN+rVV10 structures that the learned potential PET-MAD searched, at 0 K with static nuclei. One-shot HSE06 is HSE06's energy and levels on r²SCAN+rVV10's orbitals, without self-consistency. The crystals' ionisation energies in HSE06, one-shot or self-consistent, against 9 from photoemission on oxides and GaN: 7% off on average (our mark is 10%), and 3 are too large in size; the changes between them are 71% off (mark 50%), and 24 of 27 go the right way. This missed our marks. A search with twice the effort, from another seed, found a lower form, by over 0.02 J/m², in 3 of 34 films with an ending or moved ions that keep their phase. The largest gain was 0.09 J/m², or 8% of their mean surface energy. The records give the forms so found, but a film with no such start may have missed as much. With hydrogen on the faces, the levels depend on which of several nearly tied arrangements is lowest. In 33 of our first 94 watered films with several forms, those within 0.1 eV of each other differed by over 0.5 eV in the vacuum's step, and by up to 1.9 eV, or 30% of an ionisation energy. One-shot gaps are wider than self-consistent ones by 10% in TiO2, 32% in CeO2, and within 5% of them in our other compounds that had both."}, {"for": ["1 × (O replaced by 2 F) on each face", "2 × (O replaced by 2 F) on each face", "1 × (O replaced by 2 Cl) on each face", "1 × (3 O replaced by 2 N) on each face", "1 × (O added as a peroxide) on each face", "2 × (O added as a peroxide) on each face"], "about": "Single points, in VASP unless another code is named, on r²SCAN+rVV10 structures that the learned potential PET-MAD searched, at 0 K with static nuclei. One-shot HSE06 is HSE06's energy and levels on r²SCAN+rVV10's orbitals, without self-consistency. The crystals' ionisation energies in HSE06, one-shot or self-consistent, against 9 from photoemission on oxides and GaN: 7% off on average (our mark is 10%), and 3 are too large in size; the changes between them are 71% off (mark 50%), and 24 of 27 go the right way. This missed our marks. A search with twice the effort, from another seed, found a lower form, by over 0.02 J/m², in 3 of 34 films with an ending or moved ions that keep their phase. The largest gain was 0.09 J/m², or 8% of their mean surface energy. The records give the forms so found, but a film with no such start may have missed as much. One-shot gaps are wider than self-consistent ones by 10% in TiO2, 32% in CeO2, and within 5% of them in our other compounds that had both."}], "members": [{"member": "bare", "note": "A film that we count as having left this phase is 0.03 J/m² lower in r²SCAN+rVV10.", "r²SCAN+rVV10": 8.12, "one-shot HSE06": 8.84, "HSE06": 8.86}, {"member": "1 × (H2O taken up) on each face", "note": "It has left its phase, as it was cut, and its middle fits the polar orthorhombic (Pca2₁) crystal. The bare film that its change counts from is only metastable, 0.03 J/m² over one that has left the phase, in r²SCAN+rVV10."}, {"member": "2 × (H2O taken up) on each face", "note": "A film that we count as having left this phase is 0.29 J/m² lower in r²SCAN+rVV10. Any faces with which it leaves its phase are passed over, so its faces needn't be those that it has at other thicknesses. The bare film that its change counts from is only metastable, 0.03 J/m² over one that has left the phase, in r²SCAN+rVV10.", "r²SCAN+rVV10": 6.77, "one-shot HSE06": 7.49, "HSE06": 7.49}, {"member": "3 × (H2O taken up) on each face", "note": "A film that we count as having left this phase is 0.28 J/m² lower in r²SCAN+rVV10. Any faces with which it leaves its phase are passed over, so its faces needn't be those that it has at other thicknesses. The bare film that its change counts from is only metastable, 0.03 J/m² over one that has left the phase, in r²SCAN+rVV10. Some of its molecules are on no cation, and its levels depend on how those are turned, so they aren't compared."}, {"member": "4 × (H2O taken up) on each face", "note": "A film that we count as having left this phase is 0.24 J/m² lower in r²SCAN+rVV10. Any faces with which it leaves its phase are passed over, so its faces needn't be those that it has at other thicknesses. The bare film that its change counts from is only metastable, 0.03 J/m² over one that has left the phase, in r²SCAN+rVV10. Some of its molecules are on no cation, and its levels depend on how those are turned, so they aren't compared."}, {"member": "1 × (HF taken up) on each face", "note": "It has left its phase, as it was cut. The bare film that its change counts from is only metastable, 0.03 J/m² over one that has left the phase, in r²SCAN+rVV10."}, {"member": "2 × (HF taken up) on each face", "note": "A film that we count as having left this phase is 0.45 J/m² lower in r²SCAN+rVV10. Any faces with which it leaves its phase are passed over, so its faces needn't be those that it has at other thicknesses. The bare film that its change counts from is only metastable, 0.03 J/m² over one that has left the phase, in r²SCAN+rVV10.", "r²SCAN+rVV10": 8.06, "one-shot HSE06": 8.79, "HSE06": 8.84}, {"member": "1 × (HCl taken up) on each face", "note": "It has left its phase, as it was cut, and its middle fits the monoclinic (P2₁/c) crystal. The bare film that its change counts from is only metastable, 0.03 J/m² over one that has left the phase, in r²SCAN+rVV10."}, {"member": "2 × (HCl taken up) on each face", "note": "A film that we count as having left this phase is 0.02 J/m² lower in r²SCAN+rVV10. The bare film that its change counts from is only metastable, 0.03 J/m² over one that has left the phase, in r²SCAN+rVV10.", "r²SCAN+rVV10": 9.22, "one-shot HSE06": 9.95, "HSE06": 9.99}, {"member": "1 × (NH3 taken up) on each face", "note": "It has left its phase, as it was cut. The bare film that its change counts from is only metastable, 0.03 J/m² over one that has left the phase, in r²SCAN+rVV10."}, {"member": "2 × (NH3 taken up) on each face", "note": "A film that we count as having left this phase is 0.11 J/m² lower in r²SCAN+rVV10. The first empty level of the film lies so near the vacuum's that it may be a state of the vacuum. Any faces with which it leaves its phase are passed over, so its faces needn't be those that it has at other thicknesses. The bare film that its change counts from is only metastable, 0.03 J/m² over one that has left the phase, in r²SCAN+rVV10.", "r²SCAN+rVV10": 4.5, "one-shot HSE06": 5.22, "HSE06": 5.16}, {"member": "1 × (O replaced by 2 F) on each face", "note": "It has left its phase, as it was cut. The bare film that its change counts from is only metastable, 0.03 J/m² over one that has left the phase, in r²SCAN+rVV10."}, {"member": "2 × (O replaced by 2 F) on each face", "note": "A film that we count as having left this phase is 0.38 J/m² lower in r²SCAN+rVV10. Any faces with which it leaves its phase are passed over, so its faces needn't be those that it has at other thicknesses. The bare film that its change counts from is only metastable, 0.03 J/m² over one that has left the phase, in r²SCAN+rVV10.", "r²SCAN+rVV10": 8.65, "one-shot HSE06": 9.37, "HSE06": 9.45}, {"member": "1 × (O replaced by 2 Cl) on each face", "note": "A film that we count as having left this phase is 0.63 J/m² lower in r²SCAN+rVV10. Any faces with which it leaves its phase are passed over, so its faces needn't be those that it has at other thicknesses. The bare film that its change counts from is only metastable, 0.03 J/m² over one that has left the phase, in r²SCAN+rVV10."}, {"member": "1 × (O replaced by NH) on each face", "note": "The bare film that its change counts from is only metastable, 0.03 J/m² over one that has left the phase, in r²SCAN+rVV10.", "r²SCAN+rVV10": 7.13, "one-shot HSE06": 7.86, "HSE06": 7.87}, {"member": "2 × (O replaced by NH) on each face", "note": "The bare film that its change counts from is only metastable, 0.03 J/m² over one that has left the phase, in r²SCAN+rVV10.", "r²SCAN+rVV10": 6.16, "one-shot HSE06": 6.88, "HSE06": 6.81}, {"member": "1 × (3 O replaced by 2 N) on each face", "note": "A film that we count as having left this phase is 0.60 J/m² lower in r²SCAN+rVV10. Any faces with which it leaves its phase are passed over, so its faces needn't be those that it has at other thicknesses. The bare film that its change counts from is only metastable, 0.03 J/m² over one that has left the phase, in r²SCAN+rVV10.", "r²SCAN+rVV10": 6.14, "one-shot HSE06": 6.86, "HSE06": 6.7}, {"member": "1 × (O added as a peroxide) on each face", "note": "The bare film that its change counts from is only metastable, 0.03 J/m² over one that has left the phase, in r²SCAN+rVV10.", "r²SCAN+rVV10": 8.19, "one-shot HSE06": 8.92, "HSE06": 8.95}, {"member": "2 × (O added as a peroxide) on each face", "note": "The bare film that its change counts from is only metastable, 0.03 J/m² over one that has left the phase, in r²SCAN+rVV10.", "r²SCAN+rVV10": 8.34, "one-shot HSE06": 9.06, "HSE06": 9.13}]}, {"quantity": "the mean surface stress, in N/m", "methods_and_checks": [{"for": ["bare"], "about": "Single points, in VASP unless another code is named, on r²SCAN+rVV10 structures that the learned potential PET-MAD searched, at 0 K with static nuclei. One-shot HSE06 is HSE06's energy and levels on r²SCAN+rVV10's orbitals, without self-consistency. It hasn't been checked against measurements. A search with twice the effort, from another seed, found a lower form, by over 0.02 J/m², in 0 of 40 bare films that keep their phase. The largest gain was 0.00 J/m², or 0% of their mean surface energy. The records give the forms so found, but a film with no such start may have missed as much."}, {"for": ["1 × (H2O taken up) on each face", "2 × (H2O taken up) on each face", "3 × (H2O taken up) on each face", "4 × (H2O taken up) on each face", "1 × (HF taken up) on each face", "2 × (HF taken up) on each face", "1 × (HCl taken up) on each face", "2 × (HCl taken up) on each face", "1 × (NH3 taken up) on each face", "2 × (NH3 taken up) on each face", "1 × (O replaced by 2 F) on each face", "2 × (O replaced by 2 F) on each face", "1 × (O replaced by 2 Cl) on each face", "1 × (O replaced by NH) on each face", "2 × (O replaced by NH) on each face", "1 × (3 O replaced by 2 N) on each face", "1 × (O added as a peroxide) on each face", "2 × (O added as a peroxide) on each face"], "about": "Single points, in VASP unless another code is named, on r²SCAN+rVV10 structures that the learned potential PET-MAD searched, at 0 K with static nuclei. One-shot HSE06 is HSE06's energy and levels on r²SCAN+rVV10's orbitals, without self-consistency. It hasn't been checked against measurements. A search with twice the effort, from another seed, found a lower form, by over 0.02 J/m², in 3 of 34 films with an ending or moved ions that keep their phase. The largest gain was 0.09 J/m², or 8% of their mean surface energy. The records give the forms so found, but a film with no such start may have missed as much."}], "members": [{"member": "bare", "note": "A film that we count as having left this phase is 0.03 J/m² lower in r²SCAN+rVV10.", "r²SCAN+rVV10": 1.94}, {"member": "1 × (H2O taken up) on each face", "note": "It has left its phase, as it was cut, and its middle fits the polar orthorhombic (Pca2₁) crystal. The bare film that its change counts from is only metastable, 0.03 J/m² over one that has left the phase, in r²SCAN+rVV10."}, {"member": "2 × (H2O taken up) on each face", "note": "A film that we count as having left this phase is 0.29 J/m² lower in r²SCAN+rVV10. Any faces with which it leaves its phase are passed over, so its faces needn't be those that it has at other thicknesses. The bare film that its change counts from is only metastable, 0.03 J/m² over one that has left the phase, in r²SCAN+rVV10.", "r²SCAN+rVV10": -0.81}, {"member": "3 × (H2O taken up) on each face", "note": "A film that we count as having left this phase is 0.28 J/m² lower in r²SCAN+rVV10. Any faces with which it leaves its phase are passed over, so its faces needn't be those that it has at other thicknesses. The bare film that its change counts from is only metastable, 0.03 J/m² over one that has left the phase, in r²SCAN+rVV10. Some of its molecules are on no cation, and its levels depend on how those are turned, so they aren't compared.", "r²SCAN+rVV10": -0.61}, {"member": "4 × (H2O taken up) on each face", "note": "A film that we count as having left this phase is 0.24 J/m² lower in r²SCAN+rVV10. Any faces with which it leaves its phase are passed over, so its faces needn't be those that it has at other thicknesses. The bare film that its change counts from is only metastable, 0.03 J/m² over one that has left the phase, in r²SCAN+rVV10. Some of its molecules are on no cation, and its levels depend on how those are turned, so they aren't compared.", "r²SCAN+rVV10": -0.99}, {"member": "1 × (HF taken up) on each face", "note": "It has left its phase, as it was cut. The bare film that its change counts from is only metastable, 0.03 J/m² over one that has left the phase, in r²SCAN+rVV10."}, {"member": "2 × (HF taken up) on each face", "note": "A film that we count as having left this phase is 0.45 J/m² lower in r²SCAN+rVV10. Any faces with which it leaves its phase are passed over, so its faces needn't be those that it has at other thicknesses. The bare film that its change counts from is only metastable, 0.03 J/m² over one that has left the phase, in r²SCAN+rVV10.", "r²SCAN+rVV10": -2.08}, {"member": "1 × (HCl taken up) on each face", "note": "It has left its phase, as it was cut, and its middle fits the monoclinic (P2₁/c) crystal. The bare film that its change counts from is only metastable, 0.03 J/m² over one that has left the phase, in r²SCAN+rVV10."}, {"member": "2 × (HCl taken up) on each face", "note": "A film that we count as having left this phase is 0.02 J/m² lower in r²SCAN+rVV10. The bare film that its change counts from is only metastable, 0.03 J/m² over one that has left the phase, in r²SCAN+rVV10.", "r²SCAN+rVV10": -4.09}, {"member": "1 × (NH3 taken up) on each face", "note": "It has left its phase, as it was cut. The bare film that its change counts from is only metastable, 0.03 J/m² over one that has left the phase, in r²SCAN+rVV10."}, {"member": "2 × (NH3 taken up) on each face", "note": "A film that we count as having left this phase is 0.11 J/m² lower in r²SCAN+rVV10. The first empty level of the film lies so near the vacuum's that it may be a state of the vacuum. Any faces with which it leaves its phase are passed over, so its faces needn't be those that it has at other thicknesses. The bare film that its change counts from is only metastable, 0.03 J/m² over one that has left the phase, in r²SCAN+rVV10.", "r²SCAN+rVV10": -0.59}, {"member": "1 × (O replaced by 2 F) on each face", "note": "It has left its phase, as it was cut. The bare film that its change counts from is only metastable, 0.03 J/m² over one that has left the phase, in r²SCAN+rVV10."}, {"member": "2 × (O replaced by 2 F) on each face", "note": "A film that we count as having left this phase is 0.38 J/m² lower in r²SCAN+rVV10. Any faces with which it leaves its phase are passed over, so its faces needn't be those that it has at other thicknesses. The bare film that its change counts from is only metastable, 0.03 J/m² over one that has left the phase, in r²SCAN+rVV10.", "r²SCAN+rVV10": -3.38}, {"member": "1 × (O replaced by 2 Cl) on each face", "note": "A film that we count as having left this phase is 0.63 J/m² lower in r²SCAN+rVV10. Any faces with which it leaves its phase are passed over, so its faces needn't be those that it has at other thicknesses. The bare film that its change counts from is only metastable, 0.03 J/m² over one that has left the phase, in r²SCAN+rVV10."}, {"member": "1 × (O replaced by NH) on each face", "note": "The bare film that its change counts from is only metastable, 0.03 J/m² over one that has left the phase, in r²SCAN+rVV10.", "r²SCAN+rVV10": 1.17}, {"member": "2 × (O replaced by NH) on each face", "note": "The bare film that its change counts from is only metastable, 0.03 J/m² over one that has left the phase, in r²SCAN+rVV10.", "r²SCAN+rVV10": -1.46}, {"member": "1 × (3 O replaced by 2 N) on each face", "note": "A film that we count as having left this phase is 0.60 J/m² lower in r²SCAN+rVV10. Any faces with which it leaves its phase are passed over, so its faces needn't be those that it has at other thicknesses. The bare film that its change counts from is only metastable, 0.03 J/m² over one that has left the phase, in r²SCAN+rVV10.", "r²SCAN+rVV10": -7.43}, {"member": "1 × (O added as a peroxide) on each face", "note": "The bare film that its change counts from is only metastable, 0.03 J/m² over one that has left the phase, in r²SCAN+rVV10.", "r²SCAN+rVV10": 2.22}, {"member": "2 × (O added as a peroxide) on each face", "note": "The bare film that its change counts from is only metastable, 0.03 J/m² over one that has left the phase, in r²SCAN+rVV10.", "r²SCAN+rVV10": -0.33}]}, {"quantity": "the mean surface energy of its two faces, against free H2O at 0 K, in J/m²", "methods_and_checks": ["Single points, in VASP unless another code is named, on r²SCAN+rVV10 structures that the learned potential PET-MAD searched, at 0 K with static nuclei. One-shot HSE06 is HSE06's energy and levels on r²SCAN+rVV10's orbitals, without self-consistency. r²SCAN+rVV10's adsorption energies of water, with no vibrations, against 10 heats measured on oxides' powders: 39% off on average (our mark is 25%), and 10 are too large in size; the changes between them are 59% off (mark 50%), and 26 of 33 go the right way. This missed our marks. r²SCAN+rVV10's adsorption energies of water and ammonia, with no vibrations, against 6 from thermal desorption off single faces of TiO2 and MgO: 24% off on average (our mark is 25%), and 5 are too large in size; the changes between them are 40% off (mark 50%), and 6 of 6 go the right way. This met our marks. r²SCAN+rVV10's surface energies with water, against 7 measured on powders: 62% off on average (our mark is 25%), and 0 are too large in size; the changes between them are 92% off (mark 50%), and 13 of 17 go the right way. This missed our marks. A search with twice the effort, from another seed, found a lower form, by over 0.02 J/m², in 3 of 34 films with an ending or moved ions that keep their phase. The largest gain was 0.09 J/m², or 8% of their mean surface energy. The records give the forms so found, but a film with no such start may have missed as much."], "members": [{"member": "1 × (H2O taken up) on each face", "note": "It has left its phase, as it was cut, and its middle fits the polar orthorhombic (Pca2₁) crystal. The bare film that its change counts from is only metastable, 0.03 J/m² over one that has left the phase, in r²SCAN+rVV10."}, {"member": "2 × (H2O taken up) on each face", "note": "A film that we count as having left this phase is 0.29 J/m² lower in r²SCAN+rVV10. Any faces with which it leaves its phase are passed over, so its faces needn't be those that it has at other thicknesses. The bare film that its change counts from is only metastable, 0.03 J/m² over one that has left the phase, in r²SCAN+rVV10.", "r²SCAN+rVV10": 0.1, "r²SCAN": 0.056, "PBEsol": -0.019, "LDA": -0.315, "one-shot HSE06": 0.177, "HSE06": 0.172}, {"member": "3 × (H2O taken up) on each face", "note": "A film that we count as having left this phase is 0.28 J/m² lower in r²SCAN+rVV10. Any faces with which it leaves its phase are passed over, so its faces needn't be those that it has at other thicknesses. The bare film that its change counts from is only metastable, 0.03 J/m² over one that has left the phase, in r²SCAN+rVV10. Some of its molecules are on no cation, and its levels depend on how those are turned, so they aren't compared.", "r²SCAN+rVV10": -0.33, "r²SCAN": -0.294, "PBEsol": -0.425, "LDA": -0.929, "one-shot HSE06": -0.07, "HSE06": -0.081}, {"member": "4 × (H2O taken up) on each face", "note": "A film that we count as having left this phase is 0.24 J/m² lower in r²SCAN+rVV10. Any faces with which it leaves its phase are passed over, so its faces needn't be those that it has at other thicknesses. The bare film that its change counts from is only metastable, 0.03 J/m² over one that has left the phase, in r²SCAN+rVV10. Some of its molecules are on no cation, and its levels depend on how those are turned, so they aren't compared.", "r²SCAN+rVV10": -0.915, "r²SCAN": -0.795, "PBEsol": -0.997, "LDA": -1.766, "one-shot HSE06": -0.475, "HSE06": -0.492}], "agreement": {"margin": 0.02, "all methods": {"on_each_member's_sign": {"agree": 2, "disagree": 1}, "on_each_pair's_order": {"agree": 3, "disagree": 0}}, "r²SCAN against r²SCAN+rVV10": {"on_each_member's_sign": {"agree": 3, "disagree": 0}, "on_each_pair's_order": {"agree": 3, "disagree": 0}, "mean_difference": 0.0373, "mean_absolute_difference_as_percent_of_the_mean_size": 14.9, "mean_absolute_difference_in_changes_between_members_as_percent_of_their_mean_size": 16.2}, "PBEsol against r²SCAN+rVV10": {"on_each_member's_sign": {"agree": 2, "disagree": 0, "too_close_to_tell": 1}, "on_each_pair's_order": {"agree": 3, "disagree": 0}, "mean_difference": -0.0987, "mean_absolute_difference_as_percent_of_the_mean_size": 22.0, "mean_absolute_difference_in_changes_between_members_as_percent_of_their_mean_size": 3.6}, "LDA against r²SCAN+rVV10": {"on_each_member's_sign": {"agree": 2, "disagree": 1}, "on_each_pair's_order": {"agree": 3, "disagree": 0}, "mean_difference": -0.622, "mean_absolute_difference_as_percent_of_the_mean_size": 138.7, "mean_absolute_difference_in_changes_between_members_as_percent_of_their_mean_size": 43.0}, "one-shot HSE06 against r²SCAN+rVV10": {"on_each_member's_sign": {"agree": 3, "disagree": 0}, "on_each_pair's_order": {"agree": 3, "disagree": 0}, "mean_difference": 0.259, "mean_absolute_difference_as_percent_of_the_mean_size": 57.8, "mean_absolute_difference_in_changes_between_members_as_percent_of_their_mean_size": 35.8}, "HSE06 against r²SCAN+rVV10": {"on_each_member's_sign": {"agree": 3, "disagree": 0}, "on_each_pair's_order": {"agree": 3, "disagree": 0}, "mean_difference": 0.248, "mean_absolute_difference_as_percent_of_the_mean_size": 55.3, "mean_absolute_difference_in_changes_between_members_as_percent_of_their_mean_size": 34.6}}}, {"quantity": "the film's energy over the compound's usual crystal, against free H2O at 0 K, in meV per cation", "methods_and_checks": ["Single points, in VASP unless another code is named, on r²SCAN+rVV10 structures that the learned potential PET-MAD searched, at 0 K with static nuclei. One-shot HSE06 is HSE06's energy and levels on r²SCAN+rVV10's orbitals, without self-consistency. r²SCAN+rVV10's adsorption energies of water, with no vibrations, against 10 heats measured on oxides' powders: 39% off on average (our mark is 25%), and 10 are too large in size; the changes between them are 59% off (mark 50%), and 26 of 33 go the right way. This missed our marks. r²SCAN+rVV10's adsorption energies of water and ammonia, with no vibrations, against 6 from thermal desorption off single faces of TiO2 and MgO: 24% off on average (our mark is 25%), and 5 are too large in size; the changes between them are 40% off (mark 50%), and 6 of 6 go the right way. This met our marks. r²SCAN+rVV10's surface energies with water, against 7 measured on powders: 62% off on average (our mark is 25%), and 0 are too large in size; the changes between them are 92% off (mark 50%), and 13 of 17 go the right way. This missed our marks. A search with twice the effort, from another seed, found a lower form, by over 0.02 J/m², in 3 of 34 films with an ending or moved ions that keep their phase. The largest gain was 0.09 J/m², or 8% of their mean surface energy. The records give the forms so found, but a film with no such start may have missed as much."], "members": [{"member": "1 × (H2O taken up) on each face", "note": "It has left its phase, as it was cut, and its middle fits the polar orthorhombic (Pca2₁) crystal. The bare film that its change counts from is only metastable, 0.03 J/m² over one that has left the phase, in r²SCAN+rVV10.", "r²SCAN+rVV10": 174.0, "r²SCAN": 150.0, "PBEsol": 139.9, "LDA": 116.2, "one-shot HSE06": 161.4, "HSE06": 160.9}, {"member": "2 × (H2O taken up) on each face", "note": "A film that we count as having left this phase is 0.29 J/m² lower in r²SCAN+rVV10. Any faces with which it leaves its phase are passed over, so its faces needn't be those that it has at other thicknesses. The bare film that its change counts from is only metastable, 0.03 J/m² over one that has left the phase, in r²SCAN+rVV10.", "r²SCAN+rVV10": 87.6, "r²SCAN": 94.7, "PBEsol": 73.6, "LDA": -30.0, "one-shot HSE06": 144.2, "HSE06": 141.7}, {"member": "3 × (H2O taken up) on each face", "note": "A film that we count as having left this phase is 0.28 J/m² lower in r²SCAN+rVV10. Any faces with which it leaves its phase are passed over, so its faces needn't be those that it has at other thicknesses. The bare film that its change counts from is only metastable, 0.03 J/m² over one that has left the phase, in r²SCAN+rVV10. Some of its molecules are on no cation, and its levels depend on how those are turned, so they aren't compared.", "r²SCAN+rVV10": -27.9, "r²SCAN": 0.7, "PBEsol": -35.7, "LDA": -195.1, "one-shot HSE06": 77.7, "HSE06": 73.6}, {"member": "4 × (H2O taken up) on each face", "note": "A film that we count as having left this phase is 0.24 J/m² lower in r²SCAN+rVV10. Any faces with which it leaves its phase are passed over, so its faces needn't be those that it has at other thicknesses. The bare film that its change counts from is only metastable, 0.03 J/m² over one that has left the phase, in r²SCAN+rVV10. Some of its molecules are on no cation, and its levels depend on how those are turned, so they aren't compared.", "r²SCAN+rVV10": -185.0, "r²SCAN": -134.0, "PBEsol": -189.5, "LDA": -420.0, "one-shot HSE06": -31.2, "HSE06": -36.9}], "agreement": {"margin": 3.0, "all methods": {"on_each_member's_sign": {"agree": 2, "disagree": 2}, "on_each_pair's_order": {"agree": 6, "disagree": 0}}, "r²SCAN against r²SCAN+rVV10": {"on_each_member's_sign": {"agree": 3, "disagree": 0, "too_close_to_tell": 1}, "on_each_pair's_order": {"agree": 6, "disagree": 0}, "mean_difference": 15.7, "mean_absolute_difference_as_percent_of_the_mean_size": 23.3, "mean_absolute_difference_in_changes_between_members_as_percent_of_their_mean_size": 20.7}, "PBEsol against r²SCAN+rVV10": {"on_each_member's_sign": {"agree": 4, "disagree": 0}, "on_each_pair's_order": {"agree": 6, "disagree": 0}, "mean_difference": -15.1, "mean_absolute_difference_as_percent_of_the_mean_size": 12.7, "mean_absolute_difference_in_changes_between_members_as_percent_of_their_mean_size": 8.0}, "LDA against r²SCAN+rVV10": {"on_each_member's_sign": {"agree": 3, "disagree": 1}, "on_each_pair's_order": {"agree": 6, "disagree": 0}, "mean_difference": -144.0, "mean_absolute_difference_as_percent_of_the_mean_size": 121.7, "mean_absolute_difference_in_changes_between_members_as_percent_of_their_mean_size": 48.7}, "one-shot HSE06 against r²SCAN+rVV10": {"on_each_member's_sign": {"agree": 3, "disagree": 1}, "on_each_pair's_order": {"agree": 6, "disagree": 0}, "mean_difference": 75.8, "mean_absolute_difference_as_percent_of_the_mean_size": 69.3, "mean_absolute_difference_in_changes_between_members_as_percent_of_their_mean_size": 46.0}, "HSE06 against r²SCAN+rVV10": {"on_each_member's_sign": {"agree": 3, "disagree": 1}, "on_each_pair's_order": {"agree": 6, "disagree": 0}, "mean_difference": 72.7, "mean_absolute_difference_as_percent_of_the_mean_size": 66.8, "mean_absolute_difference_in_changes_between_members_as_percent_of_their_mean_size": 44.5}}}, {"quantity": "the energy of the change from the bare film, against free H2O at 0 K, in eV for each (H2O taken up)", "methods_and_checks": ["Single points, in VASP unless another code is named, on r²SCAN+rVV10 structures that the learned potential PET-MAD searched, at 0 K with static nuclei. One-shot HSE06 is HSE06's energy and levels on r²SCAN+rVV10's orbitals, without self-consistency. r²SCAN+rVV10's adsorption energies of water, with no vibrations, against 10 heats measured on oxides' powders: 39% off on average (our mark is 25%), and 10 are too large in size; the changes between them are 59% off (mark 50%), and 26 of 33 go the right way. This missed our marks. r²SCAN+rVV10's adsorption energies of water and ammonia, with no vibrations, against 6 from thermal desorption off single faces of TiO2 and MgO: 24% off on average (our mark is 25%), and 5 are too large in size; the changes between them are 40% off (mark 50%), and 6 of 6 go the right way. This met our marks. r²SCAN+rVV10's surface energies with water, against 7 measured on powders: 62% off on average (our mark is 25%), and 0 are too large in size; the changes between them are 92% off (mark 50%), and 13 of 17 go the right way. This missed our marks. A search with twice the effort, from another seed, found a lower form, by over 0.02 J/m², in 3 of 34 films with an ending or moved ions that keep their phase. The largest gain was 0.09 J/m², or 8% of their mean surface energy. The records give the forms so found, but a film with no such start may have missed as much."], "members": [{"member": "1 × (H2O taken up) on each face", "note": "It has left its phase, as it was cut, and its middle fits the polar orthorhombic (Pca2₁) crystal. The bare film that its change counts from is only metastable, 0.03 J/m² over one that has left the phase, in r²SCAN+rVV10.", "r²SCAN+rVV10": -1.981, "r²SCAN": -1.812, "PBEsol": -1.816, "LDA": -2.315, "one-shot HSE06": -1.659, "HSE06": -1.66}, {"member": "2 × (H2O taken up) on each face", "note": "A film that we count as having left this phase is 0.29 J/m² lower in r²SCAN+rVV10. Any faces with which it leaves its phase are passed over, so its faces needn't be those that it has at other thicknesses. The bare film that its change counts from is only metastable, 0.03 J/m² over one that has left the phase, in r²SCAN+rVV10.", "r²SCAN+rVV10": -1.25, "r²SCAN": -1.072, "PBEsol": -1.107, "LDA": -1.596, "one-shot HSE06": -0.881, "HSE06": -0.888}, {"member": "3 × (H2O taken up) on each face", "note": "A film that we count as having left this phase is 0.28 J/m² lower in r²SCAN+rVV10. Any faces with which it leaves its phase are passed over, so its faces needn't be those that it has at other thicknesses. The bare film that its change counts from is only metastable, 0.03 J/m² over one that has left the phase, in r²SCAN+rVV10. Some of its molecules are on no cation, and its levels depend on how those are turned, so they aren't compared.", "r²SCAN+rVV10": -1.064, "r²SCAN": -0.903, "PBEsol": -0.957, "LDA": -1.394, "one-shot HSE06": -0.72, "HSE06": -0.728}, {"member": "4 × (H2O taken up) on each face", "note": "A film that we count as having left this phase is 0.24 J/m² lower in r²SCAN+rVV10. Any faces with which it leaves its phase are passed over, so its faces needn't be those that it has at other thicknesses. The bare film that its change counts from is only metastable, 0.03 J/m² over one that has left the phase, in r²SCAN+rVV10. Some of its molecules are on no cation, and its levels depend on how those are turned, so they aren't compared.", "r²SCAN+rVV10": -1.034, "r²SCAN": -0.879, "PBEsol": -0.948, "LDA": -1.383, "one-shot HSE06": -0.704, "HSE06": -0.712}], "agreement": {"margin": 0.03, "all methods": {"on_each_member's_sign": {"agree": 4, "disagree": 0}, "on_each_pair's_order": {"agree": 5, "disagree": 0, "too_close_to_tell": 1}}, "r²SCAN against r²SCAN+rVV10": {"on_each_member's_sign": {"agree": 4, "disagree": 0}, "on_each_pair's_order": {"agree": 5, "disagree": 0, "too_close_to_tell": 1}, "mean_difference": 0.166, "mean_absolute_difference_as_percent_of_the_mean_size": 12.4, "mean_absolute_difference_in_changes_between_members_as_percent_of_their_mean_size": 2.5}, "PBEsol against r²SCAN+rVV10": {"on_each_member's_sign": {"agree": 4, "disagree": 0}, "on_each_pair's_order": {"agree": 5, "disagree": 0, "too_close_to_tell": 1}, "mean_difference": 0.125, "mean_absolute_difference_as_percent_of_the_mean_size": 9.4, "mean_absolute_difference_in_changes_between_members_as_percent_of_their_mean_size": 9.0}, "LDA against r²SCAN+rVV10": {"on_each_member's_sign": {"agree": 4, "disagree": 0}, "on_each_pair's_order": {"agree": 5, "disagree": 0, "too_close_to_tell": 1}, "mean_difference": -0.34, "mean_absolute_difference_as_percent_of_the_mean_size": 25.5, "mean_absolute_difference_in_changes_between_members_as_percent_of_their_mean_size": 2.3}, "one-shot HSE06 against r²SCAN+rVV10": {"on_each_member's_sign": {"agree": 4, "disagree": 0}, "on_each_pair's_order": {"agree": 5, "disagree": 0, "too_close_to_tell": 1}, "mean_difference": 0.341, "mean_absolute_difference_as_percent_of_the_mean_size": 25.6, "mean_absolute_difference_in_changes_between_members_as_percent_of_their_mean_size": 5.1}, "HSE06 against r²SCAN+rVV10": {"on_each_member's_sign": {"agree": 4, "disagree": 0}, "on_each_pair's_order": {"agree": 5, "disagree": 0, "too_close_to_tell": 1}, "mean_difference": 0.335, "mean_absolute_difference_as_percent_of_the_mean_size": 25.2, "mean_absolute_difference_in_changes_between_members_as_percent_of_their_mean_size": 4.5}}}, {"quantity": "the film's energy over the compound's usual crystal, against free HF at 0 K, in meV per cation", "methods_and_checks": ["Single points, in VASP unless another code is named, on r²SCAN+rVV10 structures that the learned potential PET-MAD searched, at 0 K with static nuclei. One-shot HSE06 is HSE06's energy and levels on r²SCAN+rVV10's orbitals, without self-consistency. It hasn't been checked against measurements. A search with twice the effort, from another seed, found a lower form, by over 0.02 J/m², in 3 of 34 films with an ending or moved ions that keep their phase. The largest gain was 0.09 J/m², or 8% of their mean surface energy. The records give the forms so found, but a film with no such start may have missed as much."], "members": [{"member": "1 × (HF taken up) on each face", "note": "It has left its phase, as it was cut. The bare film that its change counts from is only metastable, 0.03 J/m² over one that has left the phase, in r²SCAN+rVV10.", "r²SCAN+rVV10": 91.7, "r²SCAN": 53.2, "PBEsol": 46.2, "LDA": 26.0, "one-shot HSE06": 47.2, "HSE06": 46.7}, {"member": "2 × (HF taken up) on each face", "note": "A film that we count as having left this phase is 0.45 J/m² lower in r²SCAN+rVV10. Any faces with which it leaves its phase are passed over, so its faces needn't be those that it has at other thicknesses. The bare film that its change counts from is only metastable, 0.03 J/m² over one that has left the phase, in r²SCAN+rVV10.", "r²SCAN+rVV10": -83.5, "r²SCAN": -86.8, "PBEsol": -65.0, "LDA": -170.8, "one-shot HSE06": -25.8, "HSE06": -28.7}], "agreement": {"margin": 3.0, "all methods": {"on_each_member's_sign": {"agree": 2, "disagree": 0}, "on_each_pair's_order": {"agree": 1, "disagree": 0}}, "r²SCAN against r²SCAN+rVV10": {"on_each_member's_sign": {"agree": 2, "disagree": 0}, "on_each_pair's_order": {"agree": 1, "disagree": 0}, "mean_difference": -20.9, "mean_absolute_difference_as_percent_of_the_mean_size": 23.9, "mean_absolute_difference_in_changes_between_members_as_percent_of_their_mean_size": 20.1}, "PBEsol against r²SCAN+rVV10": {"on_each_member's_sign": {"agree": 2, "disagree": 0}, "on_each_pair's_order": {"agree": 1, "disagree": 0}, "mean_difference": -13.5, "mean_absolute_difference_as_percent_of_the_mean_size": 36.5, "mean_absolute_difference_in_changes_between_members_as_percent_of_their_mean_size": 36.5}, "LDA against r²SCAN+rVV10": {"on_each_member's_sign": {"agree": 2, "disagree": 0}, "on_each_pair's_order": {"agree": 1, "disagree": 0}, "mean_difference": -76.5, "mean_absolute_difference_as_percent_of_the_mean_size": 87.3, "mean_absolute_difference_in_changes_between_members_as_percent_of_their_mean_size": 12.3}, "one-shot HSE06 against r²SCAN+rVV10": {"on_each_member's_sign": {"agree": 2, "disagree": 0}, "on_each_pair's_order": {"agree": 1, "disagree": 0}, "mean_difference": 6.6, "mean_absolute_difference_as_percent_of_the_mean_size": 58.3, "mean_absolute_difference_in_changes_between_members_as_percent_of_their_mean_size": 58.3}, "HSE06 against r²SCAN+rVV10": {"on_each_member's_sign": {"agree": 2, "disagree": 0}, "on_each_pair's_order": {"agree": 1, "disagree": 0}, "mean_difference": 4.9, "mean_absolute_difference_as_percent_of_the_mean_size": 57.0, "mean_absolute_difference_in_changes_between_members_as_percent_of_their_mean_size": 57.0}}}, {"quantity": "the energy of the change from the bare film, against free HF at 0 K, in eV for each (HF taken up)", "methods_and_checks": ["Single points, in VASP unless another code is named, on r²SCAN+rVV10 structures that the learned potential PET-MAD searched, at 0 K with static nuclei. One-shot HSE06 is HSE06's energy and levels on r²SCAN+rVV10's orbitals, without self-consistency. It hasn't been checked against measurements. A search with twice the effort, from another seed, found a lower form, by over 0.02 J/m², in 3 of 34 films with an ending or moved ions that keep their phase. The largest gain was 0.09 J/m², or 8% of their mean surface energy. The records give the forms so found, but a film with no such start may have missed as much."], "members": [{"member": "1 × (HF taken up) on each face", "note": "It has left its phase, as it was cut. The bare film that its change counts from is only metastable, 0.03 J/m² over one that has left the phase, in r²SCAN+rVV10.", "r²SCAN+rVV10": -2.475, "r²SCAN": -2.393, "PBEsol": -2.379, "LDA": -2.856, "one-shot HSE06": -2.344, "HSE06": -2.346}, {"member": "2 × (HF taken up) on each face", "note": "A film that we count as having left this phase is 0.45 J/m² lower in r²SCAN+rVV10. Any faces with which it leaves its phase are passed over, so its faces needn't be those that it has at other thicknesses. The bare film that its change counts from is only metastable, 0.03 J/m² over one that has left the phase, in r²SCAN+rVV10.", "r²SCAN+rVV10": -1.763, "r²SCAN": -1.617, "PBEsol": -1.523, "LDA": -2.019, "one-shot HSE06": -1.391, "HSE06": -1.399}], "agreement": {"margin": 0.03, "all methods": {"on_each_member's_sign": {"agree": 2, "disagree": 0}, "on_each_pair's_order": {"agree": 1, "disagree": 0}}, "r²SCAN against r²SCAN+rVV10": {"on_each_member's_sign": {"agree": 2, "disagree": 0}, "on_each_pair's_order": {"agree": 1, "disagree": 0}, "mean_difference": 0.114, "mean_absolute_difference_as_percent_of_the_mean_size": 5.4, "mean_absolute_difference_in_changes_between_members_as_percent_of_their_mean_size": 9.0}, "PBEsol against r²SCAN+rVV10": {"on_each_member's_sign": {"agree": 2, "disagree": 0}, "on_each_pair's_order": {"agree": 1, "disagree": 0}, "mean_difference": 0.168, "mean_absolute_difference_as_percent_of_the_mean_size": 7.9, "mean_absolute_difference_in_changes_between_members_as_percent_of_their_mean_size": 20.2}, "LDA against r²SCAN+rVV10": {"on_each_member's_sign": {"agree": 2, "disagree": 0}, "on_each_pair's_order": {"agree": 1, "disagree": 0}, "mean_difference": -0.319, "mean_absolute_difference_as_percent_of_the_mean_size": 15.0, "mean_absolute_difference_in_changes_between_members_as_percent_of_their_mean_size": 17.6}, "one-shot HSE06 against r²SCAN+rVV10": {"on_each_member's_sign": {"agree": 2, "disagree": 0}, "on_each_pair's_order": {"agree": 1, "disagree": 0}, "mean_difference": 0.252, "mean_absolute_difference_as_percent_of_the_mean_size": 11.9, "mean_absolute_difference_in_changes_between_members_as_percent_of_their_mean_size": 33.8}, "HSE06 against r²SCAN+rVV10": {"on_each_member's_sign": {"agree": 2, "disagree": 0}, "on_each_pair's_order": {"agree": 1, "disagree": 0}, "mean_difference": 0.246, "mean_absolute_difference_as_percent_of_the_mean_size": 11.6, "mean_absolute_difference_in_changes_between_members_as_percent_of_their_mean_size": 33.0}}}, {"quantity": "the film's energy over the compound's usual crystal, against free HCl at 0 K, in meV per cation", "methods_and_checks": ["Single points, in VASP unless another code is named, on r²SCAN+rVV10 structures that the learned potential PET-MAD searched, at 0 K with static nuclei. One-shot HSE06 is HSE06's energy and levels on r²SCAN+rVV10's orbitals, without self-consistency. It hasn't been checked against measurements. A search with twice the effort, from another seed, found a lower form, by over 0.02 J/m², in 3 of 34 films with an ending or moved ions that keep their phase. The largest gain was 0.09 J/m², or 8% of their mean surface energy. The records give the forms so found, but a film with no such start may have missed as much."], "members": [{"member": "1 × (HCl taken up) on each face", "note": "It has left its phase, as it was cut, and its middle fits the monoclinic (P2₁/c) crystal. The bare film that its change counts from is only metastable, 0.03 J/m² over one that has left the phase, in r²SCAN+rVV10.", "r²SCAN+rVV10": 201.9, "r²SCAN": 176.8, "PBEsol": 143.1, "LDA": 118.8, "one-shot HSE06": 159.8, "HSE06": 159.2}, {"member": "2 × (HCl taken up) on each face", "note": "A film that we count as having left this phase is 0.02 J/m² lower in r²SCAN+rVV10. The bare film that its change counts from is only metastable, 0.03 J/m² over one that has left the phase, in r²SCAN+rVV10.", "r²SCAN+rVV10": 10.2, "r²SCAN": 36.6, "PBEsol": 24.9, "LDA": -76.5, "one-shot HSE06": 74.2, "HSE06": 71.7}], "agreement": {"margin": 3.0, "all methods": {"on_each_member's_sign": {"agree": 1, "disagree": 1}, "on_each_pair's_order": {"agree": 1, "disagree": 0}}, "r²SCAN against r²SCAN+rVV10": {"on_each_member's_sign": {"agree": 2, "disagree": 0}, "on_each_pair's_order": {"agree": 1, "disagree": 0}, "mean_difference": 0.65, "mean_absolute_difference_as_percent_of_the_mean_size": 24.3, "mean_absolute_difference_in_changes_between_members_as_percent_of_their_mean_size": 26.9}, "PBEsol against r²SCAN+rVV10": {"on_each_member's_sign": {"agree": 2, "disagree": 0}, "on_each_pair's_order": {"agree": 1, "disagree": 0}, "mean_difference": -22.1, "mean_absolute_difference_as_percent_of_the_mean_size": 34.7, "mean_absolute_difference_in_changes_between_members_as_percent_of_their_mean_size": 38.3}, "LDA against r²SCAN+rVV10": {"on_each_member's_sign": {"agree": 1, "disagree": 1}, "on_each_pair's_order": {"agree": 1, "disagree": 0}, "mean_difference": -84.9, "mean_absolute_difference_as_percent_of_the_mean_size": 80.1, "mean_absolute_difference_in_changes_between_members_as_percent_of_their_mean_size": 1.9}, "one-shot HSE06 against r²SCAN+rVV10": {"on_each_member's_sign": {"agree": 2, "disagree": 0}, "on_each_pair's_order": {"agree": 1, "disagree": 0}, "mean_difference": 11.0, "mean_absolute_difference_as_percent_of_the_mean_size": 50.0, "mean_absolute_difference_in_changes_between_members_as_percent_of_their_mean_size": 55.3}, "HSE06 against r²SCAN+rVV10": {"on_each_member's_sign": {"agree": 2, "disagree": 0}, "on_each_pair's_order": {"agree": 1, "disagree": 0}, "mean_difference": 9.4, "mean_absolute_difference_as_percent_of_the_mean_size": 49.1, "mean_absolute_difference_in_changes_between_members_as_percent_of_their_mean_size": 54.4}}}, {"quantity": "the energy of the change from the bare film, against free HCl at 0 K, in eV for each (HCl taken up)", "methods_and_checks": ["Single points, in VASP unless another code is named, on r²SCAN+rVV10 structures that the learned potential PET-MAD searched, at 0 K with static nuclei. One-shot HSE06 is HSE06's energy and levels on r²SCAN+rVV10's orbitals, without self-consistency. It hasn't been checked against measurements. A search with twice the effort, from another seed, found a lower form, by over 0.02 J/m², in 3 of 34 films with an ending or moved ions that keep their phase. The largest gain was 0.09 J/m², or 8% of their mean surface energy. The records give the forms so found, but a film with no such start may have missed as much."], "members": [{"member": "1 × (HCl taken up) on each face", "note": "It has left its phase, as it was cut, and its middle fits the monoclinic (P2₁/c) crystal. The bare film that its change counts from is only metastable, 0.03 J/m² over one that has left the phase, in r²SCAN+rVV10.", "r²SCAN+rVV10": -1.814, "r²SCAN": -1.651, "PBEsol": -1.797, "LDA": -2.3, "one-shot HSE06": -1.668, "HSE06": -1.67}, {"member": "2 × (HCl taken up) on each face", "note": "A film that we count as having left this phase is 0.02 J/m² lower in r²SCAN+rVV10. The bare film that its change counts from is only metastable, 0.03 J/m² over one that has left the phase, in r²SCAN+rVV10.", "r²SCAN+rVV10": -1.482, "r²SCAN": -1.246, "PBEsol": -1.253, "LDA": -1.736, "one-shot HSE06": -1.091, "HSE06": -1.098}], "agreement": {"margin": 0.03, "all methods": {"on_each_member's_sign": {"agree": 2, "disagree": 0}, "on_each_pair's_order": {"agree": 1, "disagree": 0}}, "r²SCAN against r²SCAN+rVV10": {"on_each_member's_sign": {"agree": 2, "disagree": 0}, "on_each_pair's_order": {"agree": 1, "disagree": 0}, "mean_difference": 0.2, "mean_absolute_difference_as_percent_of_the_mean_size": 12.1, "mean_absolute_difference_in_changes_between_members_as_percent_of_their_mean_size": 22.0}, "PBEsol against r²SCAN+rVV10": {"on_each_member's_sign": {"agree": 2, "disagree": 0}, "on_each_pair's_order": {"agree": 1, "disagree": 0}, "mean_difference": 0.123, "mean_absolute_difference_as_percent_of_the_mean_size": 7.5, "mean_absolute_difference_in_changes_between_members_as_percent_of_their_mean_size": 63.9}, "LDA against r²SCAN+rVV10": {"on_each_member's_sign": {"agree": 2, "disagree": 0}, "on_each_pair's_order": {"agree": 1, "disagree": 0}, "mean_difference": -0.37, "mean_absolute_difference_as_percent_of_the_mean_size": 22.5, "mean_absolute_difference_in_changes_between_members_as_percent_of_their_mean_size": 69.9}, "one-shot HSE06 against r²SCAN+rVV10": {"on_each_member's_sign": {"agree": 2, "disagree": 0}, "on_each_pair's_order": {"agree": 1, "disagree": 0}, "mean_difference": 0.269, "mean_absolute_difference_as_percent_of_the_mean_size": 16.3, "mean_absolute_difference_in_changes_between_members_as_percent_of_their_mean_size": 73.8}, "HSE06 against r²SCAN+rVV10": {"on_each_member's_sign": {"agree": 2, "disagree": 0}, "on_each_pair's_order": {"agree": 1, "disagree": 0}, "mean_difference": 0.264, "mean_absolute_difference_as_percent_of_the_mean_size": 16.0, "mean_absolute_difference_in_changes_between_members_as_percent_of_their_mean_size": 72.3}}}, {"quantity": "the film's energy over the compound's usual crystal, against free NH3 at 0 K, in meV per cation", "methods_and_checks": ["Single points, in VASP unless another code is named, on r²SCAN+rVV10 structures that the learned potential PET-MAD searched, at 0 K with static nuclei. One-shot HSE06 is HSE06's energy and levels on r²SCAN+rVV10's orbitals, without self-consistency. r²SCAN+rVV10's adsorption energies of water, with no vibrations, against 10 heats measured on oxides' powders: 39% off on average (our mark is 25%), and 10 are too large in size; the changes between them are 59% off (mark 50%), and 26 of 33 go the right way. This missed our marks. r²SCAN+rVV10's adsorption energies of water and ammonia, with no vibrations, against 6 from thermal desorption off single faces of TiO2 and MgO: 24% off on average (our mark is 25%), and 5 are too large in size; the changes between them are 40% off (mark 50%), and 6 of 6 go the right way. This met our marks. r²SCAN+rVV10's surface energies with water, against 7 measured on powders: 62% off on average (our mark is 25%), and 0 are too large in size; the changes between them are 92% off (mark 50%), and 13 of 17 go the right way. This missed our marks. A search with twice the effort, from another seed, found a lower form, by over 0.02 J/m², in 3 of 34 films with an ending or moved ions that keep their phase. The largest gain was 0.09 J/m², or 8% of their mean surface energy. The records give the forms so found, but a film with no such start may have missed as much."], "members": [{"member": "1 × (NH3 taken up) on each face", "note": "It has left its phase, as it was cut. The bare film that its change counts from is only metastable, 0.03 J/m² over one that has left the phase, in r²SCAN+rVV10.", "r²SCAN+rVV10": 271.8, "r²SCAN": 237.6, "PBEsol": 214.4, "LDA": 212.2, "one-shot HSE06": 225.4, "HSE06": 225.1}, {"member": "2 × (NH3 taken up) on each face", "note": "A film that we count as having left this phase is 0.11 J/m² lower in r²SCAN+rVV10. The first empty level of the film lies so near the vacuum's that it may be a state of the vacuum. Any faces with which it leaves its phase are passed over, so its faces needn't be those that it has at other thicknesses. The bare film that its change counts from is only metastable, 0.03 J/m² over one that has left the phase, in r²SCAN+rVV10.", "r²SCAN+rVV10": 184.1, "r²SCAN": 187.5, "PBEsol": 173.3, "LDA": 108.2, "one-shot HSE06": 223.2, "HSE06": 222.3}], "agreement": {"margin": 3.0, "all methods": {"on_each_member's_sign": {"agree": 2, "disagree": 0}, "on_each_pair's_order": {"agree": 0, "disagree": 0, "too_close_to_tell": 1}}, "r²SCAN against r²SCAN+rVV10": {"on_each_member's_sign": {"agree": 2, "disagree": 0}, "on_each_pair's_order": {"agree": 1, "disagree": 0}, "mean_difference": -15.4, "mean_absolute_difference_as_percent_of_the_mean_size": 8.2, "mean_absolute_difference_in_changes_between_members_as_percent_of_their_mean_size": 42.9}, "PBEsol against r²SCAN+rVV10": {"on_each_member's_sign": {"agree": 2, "disagree": 0}, "on_each_pair's_order": {"agree": 1, "disagree": 0}, "mean_difference": -34.1, "mean_absolute_difference_as_percent_of_the_mean_size": 15.0, "mean_absolute_difference_in_changes_between_members_as_percent_of_their_mean_size": 53.1}, "LDA against r²SCAN+rVV10": {"on_each_member's_sign": {"agree": 2, "disagree": 0}, "on_each_pair's_order": {"agree": 1, "disagree": 0}, "mean_difference": -67.8, "mean_absolute_difference_as_percent_of_the_mean_size": 29.7, "mean_absolute_difference_in_changes_between_members_as_percent_of_their_mean_size": 18.6}, "one-shot HSE06 against r²SCAN+rVV10": {"on_each_member's_sign": {"agree": 2, "disagree": 0}, "on_each_pair's_order": {"agree": 0, "disagree": 0, "too_close_to_tell": 1}, "mean_difference": -3.65, "mean_absolute_difference_as_percent_of_the_mean_size": 18.8, "mean_absolute_difference_in_changes_between_members_as_percent_of_their_mean_size": 97.5}, "HSE06 against r²SCAN+rVV10": {"on_each_member's_sign": {"agree": 2, "disagree": 0}, "on_each_pair's_order": {"agree": 0, "disagree": 0, "too_close_to_tell": 1}, "mean_difference": -4.25, "mean_absolute_difference_as_percent_of_the_mean_size": 18.6, "mean_absolute_difference_in_changes_between_members_as_percent_of_their_mean_size": 96.8}}}, {"quantity": "the energy of the change from the bare film, against free NH3 at 0 K, in eV for each (NH3 taken up)", "methods_and_checks": ["Single points, in VASP unless another code is named, on r²SCAN+rVV10 structures that the learned potential PET-MAD searched, at 0 K with static nuclei. One-shot HSE06 is HSE06's energy and levels on r²SCAN+rVV10's orbitals, without self-consistency. r²SCAN+rVV10's adsorption energies of water, with no vibrations, against 10 heats measured on oxides' powders: 39% off on average (our mark is 25%), and 10 are too large in size; the changes between them are 59% off (mark 50%), and 26 of 33 go the right way. This missed our marks. r²SCAN+rVV10's adsorption energies of water and ammonia, with no vibrations, against 6 from thermal desorption off single faces of TiO2 and MgO: 24% off on average (our mark is 25%), and 5 are too large in size; the changes between them are 40% off (mark 50%), and 6 of 6 go the right way. This met our marks. r²SCAN+rVV10's surface energies with water, against 7 measured on powders: 62% off on average (our mark is 25%), and 0 are too large in size; the changes between them are 92% off (mark 50%), and 13 of 17 go the right way. This missed our marks. A search with twice the effort, from another seed, found a lower form, by over 0.02 J/m², in 3 of 34 films with an ending or moved ions that keep their phase. The largest gain was 0.09 J/m², or 8% of their mean surface energy. The records give the forms so found, but a film with no such start may have missed as much."], "members": [{"member": "1 × (NH3 taken up) on each face", "note": "It has left its phase, as it was cut. The bare film that its change counts from is only metastable, 0.03 J/m² over one that has left the phase, in r²SCAN+rVV10.", "r²SCAN+rVV10": -1.394, "r²SCAN": -1.286, "PBEsol": -1.37, "LDA": -1.74, "one-shot HSE06": -1.275, "HSE06": -1.275}, {"member": "2 × (NH3 taken up) on each face", "note": "A film that we count as having left this phase is 0.11 J/m² lower in r²SCAN+rVV10. The first empty level of the film lies so near the vacuum's that it may be a state of the vacuum. Any faces with which it leaves its phase are passed over, so its faces needn't be those that it has at other thicknesses. The bare film that its change counts from is only metastable, 0.03 J/m² over one that has left the phase, in r²SCAN+rVV10.", "r²SCAN+rVV10": -0.96, "r²SCAN": -0.794, "PBEsol": -0.808, "LDA": -1.182, "one-shot HSE06": -0.644, "HSE06": -0.646}], "agreement": {"margin": 0.03, "all methods": {"on_each_member's_sign": {"agree": 2, "disagree": 0}, "on_each_pair's_order": {"agree": 1, "disagree": 0}}, "r²SCAN against r²SCAN+rVV10": {"on_each_member's_sign": {"agree": 2, "disagree": 0}, "on_each_pair's_order": {"agree": 1, "disagree": 0}, "mean_difference": 0.137, "mean_absolute_difference_as_percent_of_the_mean_size": 11.6, "mean_absolute_difference_in_changes_between_members_as_percent_of_their_mean_size": 13.4}, "PBEsol against r²SCAN+rVV10": {"on_each_member's_sign": {"agree": 2, "disagree": 0}, "on_each_pair's_order": {"agree": 1, "disagree": 0}, "mean_difference": 0.088, "mean_absolute_difference_as_percent_of_the_mean_size": 7.5, "mean_absolute_difference_in_changes_between_members_as_percent_of_their_mean_size": 29.5}, "LDA against r²SCAN+rVV10": {"on_each_member's_sign": {"agree": 2, "disagree": 0}, "on_each_pair's_order": {"agree": 1, "disagree": 0}, "mean_difference": -0.284, "mean_absolute_difference_as_percent_of_the_mean_size": 24.1, "mean_absolute_difference_in_changes_between_members_as_percent_of_their_mean_size": 28.6}, "one-shot HSE06 against r²SCAN+rVV10": {"on_each_member's_sign": {"agree": 2, "disagree": 0}, "on_each_pair's_order": {"agree": 1, "disagree": 0}, "mean_difference": 0.217, "mean_absolute_difference_as_percent_of_the_mean_size": 18.5, "mean_absolute_difference_in_changes_between_members_as_percent_of_their_mean_size": 45.4}, "HSE06 against r²SCAN+rVV10": {"on_each_member's_sign": {"agree": 2, "disagree": 0}, "on_each_pair's_order": {"agree": 1, "disagree": 0}, "mean_difference": 0.216, "mean_absolute_difference_as_percent_of_the_mean_size": 18.4, "mean_absolute_difference_in_changes_between_members_as_percent_of_their_mean_size": 44.9}}}, {"quantity": "the film's energy over the compound's usual crystal, against free HF and H2O at 0 K, in meV per cation", "methods_and_checks": ["Single points, in VASP unless another code is named, on r²SCAN+rVV10 structures that the learned potential PET-MAD searched, at 0 K with static nuclei. One-shot HSE06 is HSE06's energy and levels on r²SCAN+rVV10's orbitals, without self-consistency. It hasn't been checked against measurements. A search with twice the effort, from another seed, found a lower form, by over 0.02 J/m², in 3 of 34 films with an ending or moved ions that keep their phase. The largest gain was 0.09 J/m², or 8% of their mean surface energy. The records give the forms so found, but a film with no such start may have missed as much."], "members": [{"member": "1 × (O replaced by 2 F) on each face", "note": "It has left its phase, as it was cut. The bare film that its change counts from is only metastable, 0.03 J/m² over one that has left the phase, in r²SCAN+rVV10.", "r²SCAN+rVV10": 43.6, "r²SCAN": -2.7, "PBEsol": 9.3, "LDA": 3.7, "one-shot HSE06": -9.8, "HSE06": -10.5}, {"member": "2 × (O replaced by 2 F) on each face", "note": "A film that we count as having left this phase is 0.38 J/m² lower in r²SCAN+rVV10. Any faces with which it leaves its phase are passed over, so its faces needn't be those that it has at other thicknesses. The bare film that its change counts from is only metastable, 0.03 J/m² over one that has left the phase, in r²SCAN+rVV10.", "r²SCAN+rVV10": -178.2, "r²SCAN": -193.7, "PBEsol": -140.1, "LDA": -225.3, "one-shot HSE06": -133.1, "HSE06": -136.5}], "agreement": {"margin": 3.0, "all methods": {"on_each_member's_sign": {"agree": 1, "disagree": 1}, "on_each_pair's_order": {"agree": 1, "disagree": 0}}, "r²SCAN against r²SCAN+rVV10": {"on_each_member's_sign": {"agree": 1, "disagree": 0, "too_close_to_tell": 1}, "on_each_pair's_order": {"agree": 1, "disagree": 0}, "mean_difference": -30.9, "mean_absolute_difference_as_percent_of_the_mean_size": 27.9, "mean_absolute_difference_in_changes_between_members_as_percent_of_their_mean_size": 13.9}, "PBEsol against r²SCAN+rVV10": {"on_each_member's_sign": {"agree": 2, "disagree": 0}, "on_each_pair's_order": {"agree": 1, "disagree": 0}, "mean_difference": 1.9, "mean_absolute_difference_as_percent_of_the_mean_size": 32.6, "mean_absolute_difference_in_changes_between_members_as_percent_of_their_mean_size": 32.6}, "LDA against r²SCAN+rVV10": {"on_each_member's_sign": {"agree": 2, "disagree": 0}, "on_each_pair's_order": {"agree": 1, "disagree": 0}, "mean_difference": -43.5, "mean_absolute_difference_as_percent_of_the_mean_size": 39.2, "mean_absolute_difference_in_changes_between_members_as_percent_of_their_mean_size": 3.2}, "one-shot HSE06 against r²SCAN+rVV10": {"on_each_member's_sign": {"agree": 1, "disagree": 1}, "on_each_pair's_order": {"agree": 1, "disagree": 0}, "mean_difference": -4.15, "mean_absolute_difference_as_percent_of_the_mean_size": 44.4, "mean_absolute_difference_in_changes_between_members_as_percent_of_their_mean_size": 44.4}, "HSE06 against r²SCAN+rVV10": {"on_each_member's_sign": {"agree": 1, "disagree": 1}, "on_each_pair's_order": {"agree": 1, "disagree": 0}, "mean_difference": -6.2, "mean_absolute_difference_as_percent_of_the_mean_size": 43.2, "mean_absolute_difference_in_changes_between_members_as_percent_of_their_mean_size": 43.2}}}, {"quantity": "the energy of the change from the bare film, against free HF and H2O at 0 K, in eV for each (O replaced by 2 F)", "methods_and_checks": ["Single points, in VASP unless another code is named, on r²SCAN+rVV10 structures that the learned potential PET-MAD searched, at 0 K with static nuclei. One-shot HSE06 is HSE06's energy and levels on r²SCAN+rVV10's orbitals, without self-consistency. It hasn't been checked against measurements. A search with twice the effort, from another seed, found a lower form, by over 0.02 J/m², in 3 of 34 films with an ending or moved ions that keep their phase. The largest gain was 0.09 J/m², or 8% of their mean surface energy. The records give the forms so found, but a film with no such start may have missed as much."], "members": [{"member": "1 × (O replaced by 2 F) on each face", "note": "It has left its phase, as it was cut. The bare film that its change counts from is only metastable, 0.03 J/m² over one that has left the phase, in r²SCAN+rVV10.", "r²SCAN+rVV10": -2.764, "r²SCAN": -2.728, "PBEsol": -2.6, "LDA": -2.99, "one-shot HSE06": -2.686, "HSE06": -2.689}, {"member": "2 × (O replaced by 2 F) on each face", "note": "A film that we count as having left this phase is 0.38 J/m² lower in r²SCAN+rVV10. Any faces with which it leaves its phase are passed over, so its faces needn't be those that it has at other thicknesses. The bare film that its change counts from is only metastable, 0.03 J/m² over one that has left the phase, in r²SCAN+rVV10.", "r²SCAN+rVV10": -2.047, "r²SCAN": -1.937, "PBEsol": -1.748, "LDA": -2.182, "one-shot HSE06": -1.713, "HSE06": -1.722}], "agreement": {"margin": 0.03, "all methods": {"on_each_member's_sign": {"agree": 2, "disagree": 0}, "on_each_pair's_order": {"agree": 1, "disagree": 0}}, "r²SCAN against r²SCAN+rVV10": {"on_each_member's_sign": {"agree": 2, "disagree": 0}, "on_each_pair's_order": {"agree": 1, "disagree": 0}, "mean_difference": 0.073, "mean_absolute_difference_as_percent_of_the_mean_size": 3.0, "mean_absolute_difference_in_changes_between_members_as_percent_of_their_mean_size": 10.3}, "PBEsol against r²SCAN+rVV10": {"on_each_member's_sign": {"agree": 2, "disagree": 0}, "on_each_pair's_order": {"agree": 1, "disagree": 0}, "mean_difference": 0.231, "mean_absolute_difference_as_percent_of_the_mean_size": 9.6, "mean_absolute_difference_in_changes_between_members_as_percent_of_their_mean_size": 18.8}, "LDA against r²SCAN+rVV10": {"on_each_member's_sign": {"agree": 2, "disagree": 0}, "on_each_pair's_order": {"agree": 1, "disagree": 0}, "mean_difference": -0.181, "mean_absolute_difference_as_percent_of_the_mean_size": 7.5, "mean_absolute_difference_in_changes_between_members_as_percent_of_their_mean_size": 12.7}, "one-shot HSE06 against r²SCAN+rVV10": {"on_each_member's_sign": {"agree": 2, "disagree": 0}, "on_each_pair's_order": {"agree": 1, "disagree": 0}, "mean_difference": 0.206, "mean_absolute_difference_as_percent_of_the_mean_size": 8.6, "mean_absolute_difference_in_changes_between_members_as_percent_of_their_mean_size": 35.7}, "HSE06 against r²SCAN+rVV10": {"on_each_member's_sign": {"agree": 2, "disagree": 0}, "on_each_pair's_order": {"agree": 1, "disagree": 0}, "mean_difference": 0.2, "mean_absolute_difference_as_percent_of_the_mean_size": 8.3, "mean_absolute_difference_in_changes_between_members_as_percent_of_their_mean_size": 34.9}}}, {"quantity": "the mean surface energy of its two faces, against free NH3 and H2O at 0 K, in J/m²", "methods_and_checks": ["Single points, in VASP unless another code is named, on r²SCAN+rVV10 structures that the learned potential PET-MAD searched, at 0 K with static nuclei. One-shot HSE06 is HSE06's energy and levels on r²SCAN+rVV10's orbitals, without self-consistency. It hasn't been checked against measurements. A search with twice the effort, from another seed, found a lower form, by over 0.02 J/m², in 3 of 34 films with an ending or moved ions that keep their phase. The largest gain was 0.09 J/m², or 8% of their mean surface energy. The records give the forms so found, but a film with no such start may have missed as much."], "members": [{"member": "1 × (O replaced by NH) on each face", "note": "The bare film that its change counts from is only metastable, 0.03 J/m² over one that has left the phase, in r²SCAN+rVV10.", "r²SCAN+rVV10": 2.318, "r²SCAN": 2.08, "PBEsol": 1.993, "LDA": 2.279, "one-shot HSE06": 1.917, "HSE06": 1.923}, {"member": "2 × (O replaced by NH) on each face", "note": "The bare film that its change counts from is only metastable, 0.03 J/m² over one that has left the phase, in r²SCAN+rVV10.", "r²SCAN+rVV10": 3.071, "r²SCAN": 2.861, "PBEsol": 2.634, "LDA": 2.903, "one-shot HSE06": 2.609, "HSE06": 2.613}, {"member": "1 × (3 O replaced by 2 N) on each face", "note": "A film that we count as having left this phase is 0.60 J/m² lower in r²SCAN+rVV10. Any faces with which it leaves its phase are passed over, so its faces needn't be those that it has at other thicknesses. The bare film that its change counts from is only metastable, 0.03 J/m² over one that has left the phase, in r²SCAN+rVV10.", "r²SCAN+rVV10": 5.615, "r²SCAN": 5.323, "PBEsol": 4.803, "LDA": 5.24, "one-shot HSE06": 4.889, "HSE06": 4.891}], "agreement": {"margin": 0.02, "all methods": {"on_each_member's_sign": {"agree": 3, "disagree": 0}, "on_each_pair's_order": {"agree": 3, "disagree": 0}}, "r²SCAN against r²SCAN+rVV10": {"on_each_member's_sign": {"agree": 3, "disagree": 0}, "on_each_pair's_order": {"agree": 3, "disagree": 0}, "mean_difference": -0.247, "mean_absolute_difference_as_percent_of_the_mean_size": 6.7, "mean_absolute_difference_in_changes_between_members_as_percent_of_their_mean_size": 2.5}, "PBEsol against r²SCAN+rVV10": {"on_each_member's_sign": {"agree": 3, "disagree": 0}, "on_each_pair's_order": {"agree": 3, "disagree": 0}, "mean_difference": -0.525, "mean_absolute_difference_as_percent_of_the_mean_size": 14.3, "mean_absolute_difference_in_changes_between_members_as_percent_of_their_mean_size": 14.8}, "LDA against r²SCAN+rVV10": {"on_each_member's_sign": {"agree": 3, "disagree": 0}, "on_each_pair's_order": {"agree": 3, "disagree": 0}, "mean_difference": -0.194, "mean_absolute_difference_as_percent_of_the_mean_size": 5.3, "mean_absolute_difference_in_changes_between_members_as_percent_of_their_mean_size": 10.2}, "one-shot HSE06 against r²SCAN+rVV10": {"on_each_member's_sign": {"agree": 3, "disagree": 0}, "on_each_pair's_order": {"agree": 3, "disagree": 0}, "mean_difference": -0.53, "mean_absolute_difference_as_percent_of_the_mean_size": 14.4, "mean_absolute_difference_in_changes_between_members_as_percent_of_their_mean_size": 9.9}, "HSE06 against r²SCAN+rVV10": {"on_each_member's_sign": {"agree": 3, "disagree": 0}, "on_each_pair's_order": {"agree": 3, "disagree": 0}, "mean_difference": -0.526, "mean_absolute_difference_as_percent_of_the_mean_size": 14.3, "mean_absolute_difference_in_changes_between_members_as_percent_of_their_mean_size": 10.0}}}, {"quantity": "the film's energy over the compound's usual crystal, against free NH3 and H2O at 0 K, in meV per cation", "methods_and_checks": ["Single points, in VASP unless another code is named, on r²SCAN+rVV10 structures that the learned potential PET-MAD searched, at 0 K with static nuclei. One-shot HSE06 is HSE06's energy and levels on r²SCAN+rVV10's orbitals, without self-consistency. It hasn't been checked against measurements. A search with twice the effort, from another seed, found a lower form, by over 0.02 J/m², in 3 of 34 films with an ending or moved ions that keep their phase. The largest gain was 0.09 J/m², or 8% of their mean surface energy. The records give the forms so found, but a film with no such start may have missed as much."], "members": [{"member": "1 × (O replaced by NH) on each face", "note": "The bare film that its change counts from is only metastable, 0.03 J/m² over one that has left the phase, in r²SCAN+rVV10.", "r²SCAN+rVV10": 684.1, "r²SCAN": 638.9, "PBEsol": 614.4, "LDA": 667.4, "one-shot HSE06": 612.0, "HSE06": 612.4}, {"member": "2 × (O replaced by NH) on each face", "note": "The bare film that its change counts from is only metastable, 0.03 J/m² over one that has left the phase, in r²SCAN+rVV10.", "r²SCAN+rVV10": 886.5, "r²SCAN": 849.0, "PBEsol": 786.8, "LDA": 835.1, "one-shot HSE06": 797.9, "HSE06": 797.8}, {"member": "1 × (3 O replaced by 2 N) on each face", "note": "A film that we count as having left this phase is 0.60 J/m² lower in r²SCAN+rVV10. Any faces with which it leaves its phase are passed over, so its faces needn't be those that it has at other thicknesses. The bare film that its change counts from is only metastable, 0.03 J/m² over one that has left the phase, in r²SCAN+rVV10.", "r²SCAN+rVV10": 1570.5, "r²SCAN": 1510.9, "PBEsol": 1369.9, "LDA": 1463.4, "one-shot HSE06": 1410.9, "HSE06": 1410.3}], "agreement": {"margin": 3.0, "all methods": {"on_each_member's_sign": {"agree": 3, "disagree": 0}, "on_each_pair's_order": {"agree": 3, "disagree": 0}}, "r²SCAN against r²SCAN+rVV10": {"on_each_member's_sign": {"agree": 3, "disagree": 0}, "on_each_pair's_order": {"agree": 3, "disagree": 0}, "mean_difference": -47.4, "mean_absolute_difference_as_percent_of_the_mean_size": 4.5, "mean_absolute_difference_in_changes_between_members_as_percent_of_their_mean_size": 2.5}, "PBEsol against r²SCAN+rVV10": {"on_each_member's_sign": {"agree": 3, "disagree": 0}, "on_each_pair's_order": {"agree": 3, "disagree": 0}, "mean_difference": -123.0, "mean_absolute_difference_as_percent_of_the_mean_size": 11.8, "mean_absolute_difference_in_changes_between_members_as_percent_of_their_mean_size": 14.8}, "LDA against r²SCAN+rVV10": {"on_each_member's_sign": {"agree": 3, "disagree": 0}, "on_each_pair's_order": {"agree": 3, "disagree": 0}, "mean_difference": -58.4, "mean_absolute_difference_as_percent_of_the_mean_size": 5.6, "mean_absolute_difference_in_changes_between_members_as_percent_of_their_mean_size": 10.2}, "one-shot HSE06 against r²SCAN+rVV10": {"on_each_member's_sign": {"agree": 3, "disagree": 0}, "on_each_pair's_order": {"agree": 3, "disagree": 0}, "mean_difference": -107.0, "mean_absolute_difference_as_percent_of_the_mean_size": 10.2, "mean_absolute_difference_in_changes_between_members_as_percent_of_their_mean_size": 9.9}, "HSE06 against r²SCAN+rVV10": {"on_each_member's_sign": {"agree": 3, "disagree": 0}, "on_each_pair's_order": {"agree": 3, "disagree": 0}, "mean_difference": -107.0, "mean_absolute_difference_as_percent_of_the_mean_size": 10.2, "mean_absolute_difference_in_changes_between_members_as_percent_of_their_mean_size": 10.0}}}, {"quantity": "the energy of the change from the bare film, against free NH3 and H2O at 0 K, in eV for each (O replaced by NH)", "methods_and_checks": ["Single points, in VASP unless another code is named, on r²SCAN+rVV10 structures that the learned potential PET-MAD searched, at 0 K with static nuclei. One-shot HSE06 is HSE06's energy and levels on r²SCAN+rVV10's orbitals, without self-consistency. It hasn't been checked against measurements. A search with twice the effort, from another seed, found a lower form, by over 0.02 J/m², in 3 of 34 films with an ending or moved ions that keep their phase. The largest gain was 0.09 J/m², or 8% of their mean surface energy. The records give the forms so found, but a film with no such start may have missed as much."], "members": [{"member": "1 × (O replaced by NH) on each face", "note": "The bare film that its change counts from is only metastable, 0.03 J/m² over one that has left the phase, in r²SCAN+rVV10.", "r²SCAN+rVV10": 1.08, "r²SCAN": 1.121, "PBEsol": 1.031, "LDA": 0.992, "one-shot HSE06": 1.045, "HSE06": 1.049}, {"member": "2 × (O replaced by NH) on each face", "note": "The bare film that its change counts from is only metastable, 0.03 J/m² over one that has left the phase, in r²SCAN+rVV10.", "r²SCAN+rVV10": 1.147, "r²SCAN": 1.191, "PBEsol": 1.032, "LDA": 0.999, "one-shot HSE06": 1.08, "HSE06": 1.081}], "agreement": {"margin": 0.03, "all methods": {"on_each_member's_sign": {"agree": 2, "disagree": 0}, "on_each_pair's_order": {"agree": 0, "disagree": 0, "too_close_to_tell": 1}}, "r²SCAN against r²SCAN+rVV10": {"on_each_member's_sign": {"agree": 2, "disagree": 0}, "on_each_pair's_order": {"agree": 1, "disagree": 0}, "mean_difference": 0.0425, "mean_absolute_difference_as_percent_of_the_mean_size": 3.8, "mean_absolute_difference_in_changes_between_members_as_percent_of_their_mean_size": 4.5}, "PBEsol against r²SCAN+rVV10": {"on_each_member's_sign": {"agree": 2, "disagree": 0}, "on_each_pair's_order": {"agree": 0, "disagree": 0, "too_close_to_tell": 1}, "mean_difference": -0.082, "mean_absolute_difference_as_percent_of_the_mean_size": 7.4, "mean_absolute_difference_in_changes_between_members_as_percent_of_their_mean_size": 98.5}, "LDA against r²SCAN+rVV10": {"on_each_member's_sign": {"agree": 2, "disagree": 0}, "on_each_pair's_order": {"agree": 0, "disagree": 0, "too_close_to_tell": 1}, "mean_difference": -0.118, "mean_absolute_difference_as_percent_of_the_mean_size": 10.6, "mean_absolute_difference_in_changes_between_members_as_percent_of_their_mean_size": 89.6}, "one-shot HSE06 against r²SCAN+rVV10": {"on_each_member's_sign": {"agree": 2, "disagree": 0}, "on_each_pair's_order": {"agree": 1, "disagree": 0}, "mean_difference": -0.051, "mean_absolute_difference_as_percent_of_the_mean_size": 4.6, "mean_absolute_difference_in_changes_between_members_as_percent_of_their_mean_size": 47.8}, "HSE06 against r²SCAN+rVV10": {"on_each_member's_sign": {"agree": 2, "disagree": 0}, "on_each_pair's_order": {"agree": 1, "disagree": 0}, "mean_difference": -0.0485, "mean_absolute_difference_as_percent_of_the_mean_size": 4.4, "mean_absolute_difference_in_changes_between_members_as_percent_of_their_mean_size": 52.2}}}, {"quantity": "the mean surface energy of its two faces, against free O2 at 0 K, in J/m²", "methods_and_checks": ["Single points, in VASP unless another code is named, on r²SCAN+rVV10 structures that the learned potential PET-MAD searched, at 0 K with static nuclei. One-shot HSE06 is HSE06's energy and levels on r²SCAN+rVV10's orbitals, without self-consistency. It hasn't been checked against measurements. A search with twice the effort, from another seed, found a lower form, by over 0.02 J/m², in 3 of 34 films with an ending or moved ions that keep their phase. The largest gain was 0.09 J/m², or 8% of their mean surface energy. The records give the forms so found, but a film with no such start may have missed as much."], "members": [{"member": "1 × (O added as a peroxide) on each face", "note": "The bare film that its change counts from is only metastable, 0.03 J/m² over one that has left the phase, in r²SCAN+rVV10.", "r²SCAN+rVV10": 1.6, "r²SCAN": 1.418, "PBEsol": 1.28, "LDA": 1.38, "one-shot HSE06": 1.407, "HSE06": 1.401}, {"member": "2 × (O added as a peroxide) on each face", "note": "The bare film that its change counts from is only metastable, 0.03 J/m² over one that has left the phase, in r²SCAN+rVV10.", "r²SCAN+rVV10": 2.015, "r²SCAN": 1.919, "PBEsol": 1.626, "LDA": 1.453, "one-shot HSE06": 1.994, "HSE06": 1.979}], "agreement": {"margin": 0.02, "all methods": {"on_each_member's_sign": {"agree": 2, "disagree": 0}, "on_each_pair's_order": {"agree": 1, "disagree": 0}}, "r²SCAN against r²SCAN+rVV10": {"on_each_member's_sign": {"agree": 2, "disagree": 0}, "on_each_pair's_order": {"agree": 1, "disagree": 0}, "mean_difference": -0.139, "mean_absolute_difference_as_percent_of_the_mean_size": 7.7, "mean_absolute_difference_in_changes_between_members_as_percent_of_their_mean_size": 20.7}, "PBEsol against r²SCAN+rVV10": {"on_each_member's_sign": {"agree": 2, "disagree": 0}, "on_each_pair's_order": {"agree": 1, "disagree": 0}, "mean_difference": -0.355, "mean_absolute_difference_as_percent_of_the_mean_size": 19.6, "mean_absolute_difference_in_changes_between_members_as_percent_of_their_mean_size": 16.6}, "LDA against r²SCAN+rVV10": {"on_each_member's_sign": {"agree": 2, "disagree": 0}, "on_each_pair's_order": {"agree": 1, "disagree": 0}, "mean_difference": -0.391, "mean_absolute_difference_as_percent_of_the_mean_size": 21.6, "mean_absolute_difference_in_changes_between_members_as_percent_of_their_mean_size": 82.4}, "one-shot HSE06 against r²SCAN+rVV10": {"on_each_member's_sign": {"agree": 2, "disagree": 0}, "on_each_pair's_order": {"agree": 1, "disagree": 0}, "mean_difference": -0.107, "mean_absolute_difference_as_percent_of_the_mean_size": 5.9, "mean_absolute_difference_in_changes_between_members_as_percent_of_their_mean_size": 41.4}, "HSE06 against r²SCAN+rVV10": {"on_each_member's_sign": {"agree": 2, "disagree": 0}, "on_each_pair's_order": {"agree": 1, "disagree": 0}, "mean_difference": -0.118, "mean_absolute_difference_as_percent_of_the_mean_size": 6.5, "mean_absolute_difference_in_changes_between_members_as_percent_of_their_mean_size": 39.3}}}, {"quantity": "the film's energy over the compound's usual crystal, against free O2 at 0 K, in meV per cation", "methods_and_checks": ["Single points, in VASP unless another code is named, on r²SCAN+rVV10 structures that the learned potential PET-MAD searched, at 0 K with static nuclei. One-shot HSE06 is HSE06's energy and levels on r²SCAN+rVV10's orbitals, without self-consistency. It hasn't been checked against measurements. A search with twice the effort, from another seed, found a lower form, by over 0.02 J/m², in 3 of 34 films with an ending or moved ions that keep their phase. The largest gain was 0.09 J/m², or 8% of their mean surface energy. The records give the forms so found, but a film with no such start may have missed as much."], "members": [{"member": "1 × (O added as a peroxide) on each face", "note": "The bare film that its change counts from is only metastable, 0.03 J/m² over one that has left the phase, in r²SCAN+rVV10.", "r²SCAN+rVV10": 491.1, "r²SCAN": 461.0, "PBEsol": 422.7, "LDA": 425.8, "one-shot HSE06": 474.9, "HSE06": 472.0}, {"member": "2 × (O added as a peroxide) on each face", "note": "The bare film that its change counts from is only metastable, 0.03 J/m² over one that has left the phase, in r²SCAN+rVV10.", "r²SCAN+rVV10": 602.6, "r²SCAN": 595.7, "PBEsol": 515.8, "LDA": 445.3, "one-shot HSE06": 632.7, "HSE06": 627.5}], "agreement": {"margin": 3.0, "all methods": {"on_each_member's_sign": {"agree": 2, "disagree": 0}, "on_each_pair's_order": {"agree": 1, "disagree": 0}}, "r²SCAN against r²SCAN+rVV10": {"on_each_member's_sign": {"agree": 2, "disagree": 0}, "on_each_pair's_order": {"agree": 1, "disagree": 0}, "mean_difference": -18.5, "mean_absolute_difference_as_percent_of_the_mean_size": 3.4, "mean_absolute_difference_in_changes_between_members_as_percent_of_their_mean_size": 20.8}, "PBEsol against r²SCAN+rVV10": {"on_each_member's_sign": {"agree": 2, "disagree": 0}, "on_each_pair's_order": {"agree": 1, "disagree": 0}, "mean_difference": -77.6, "mean_absolute_difference_as_percent_of_the_mean_size": 14.2, "mean_absolute_difference_in_changes_between_members_as_percent_of_their_mean_size": 16.5}, "LDA against r²SCAN+rVV10": {"on_each_member's_sign": {"agree": 2, "disagree": 0}, "on_each_pair's_order": {"agree": 1, "disagree": 0}, "mean_difference": -111.0, "mean_absolute_difference_as_percent_of_the_mean_size": 20.4, "mean_absolute_difference_in_changes_between_members_as_percent_of_their_mean_size": 82.5}, "one-shot HSE06 against r²SCAN+rVV10": {"on_each_member's_sign": {"agree": 2, "disagree": 0}, "on_each_pair's_order": {"agree": 1, "disagree": 0}, "mean_difference": 6.95, "mean_absolute_difference_as_percent_of_the_mean_size": 4.2, "mean_absolute_difference_in_changes_between_members_as_percent_of_their_mean_size": 41.5}, "HSE06 against r²SCAN+rVV10": {"on_each_member's_sign": {"agree": 2, "disagree": 0}, "on_each_pair's_order": {"agree": 1, "disagree": 0}, "mean_difference": 2.9, "mean_absolute_difference_as_percent_of_the_mean_size": 4.0, "mean_absolute_difference_in_changes_between_members_as_percent_of_their_mean_size": 39.5}}}, {"quantity": "the energy of the change from the bare film, against free O2 at 0 K, in eV for each (O added as a peroxide)", "methods_and_checks": ["Single points, in VASP unless another code is named, on r²SCAN+rVV10 structures that the learned potential PET-MAD searched, at 0 K with static nuclei. One-shot HSE06 is HSE06's energy and levels on r²SCAN+rVV10's orbitals, without self-consistency. It hasn't been checked against measurements. A search with twice the effort, from another seed, found a lower form, by over 0.02 J/m², in 3 of 34 films with an ending or moved ions that keep their phase. The largest gain was 0.09 J/m², or 8% of their mean surface energy. The records give the forms so found, but a film with no such start may have missed as much."], "members": [{"member": "1 × (O added as a peroxide) on each face", "note": "The bare film that its change counts from is only metastable, 0.03 J/m² over one that has left the phase, in r²SCAN+rVV10.", "r²SCAN+rVV10": -0.078, "r²SCAN": 0.054, "PBEsol": -0.12, "LDA": -0.458, "one-shot HSE06": 0.222, "HSE06": 0.206}, {"member": "2 × (O added as a peroxide) on each face", "note": "The bare film that its change counts from is only metastable, 0.03 J/m² over one that has left the phase, in r²SCAN+rVV10.", "r²SCAN+rVV10": 0.295, "r²SCAN": 0.431, "PBEsol": 0.219, "LDA": -0.171, "one-shot HSE06": 0.585, "HSE06": 0.57}], "agreement": {"margin": 0.03, "all methods": {"on_each_member's_sign": {"agree": 0, "disagree": 2}, "on_each_pair's_order": {"agree": 1, "disagree": 0}}, "r²SCAN against r²SCAN+rVV10": {"on_each_member's_sign": {"agree": 1, "disagree": 1}, "on_each_pair's_order": {"agree": 1, "disagree": 0}, "mean_difference": 0.134, "mean_absolute_difference_as_percent_of_the_mean_size": 71.8, "mean_absolute_difference_in_changes_between_members_as_percent_of_their_mean_size": 1.1}, "PBEsol against r²SCAN+rVV10": {"on_each_member's_sign": {"agree": 2, "disagree": 0}, "on_each_pair's_order": {"agree": 1, "disagree": 0}, "mean_difference": -0.059, "mean_absolute_difference_as_percent_of_the_mean_size": 31.6, "mean_absolute_difference_in_changes_between_members_as_percent_of_their_mean_size": 9.1}, "LDA against r²SCAN+rVV10": {"on_each_member's_sign": {"agree": 1, "disagree": 1}, "on_each_pair's_order": {"agree": 1, "disagree": 0}, "mean_difference": -0.423, "mean_absolute_difference_as_percent_of_the_mean_size": 226.8, "mean_absolute_difference_in_changes_between_members_as_percent_of_their_mean_size": 23.1}, "one-shot HSE06 against r²SCAN+rVV10": {"on_each_member's_sign": {"agree": 1, "disagree": 1}, "on_each_pair's_order": {"agree": 1, "disagree": 0}, "mean_difference": 0.295, "mean_absolute_difference_as_percent_of_the_mean_size": 158.2, "mean_absolute_difference_in_changes_between_members_as_percent_of_their_mean_size": 2.7}, "HSE06 against r²SCAN+rVV10": {"on_each_member's_sign": {"agree": 1, "disagree": 1}, "on_each_pair's_order": {"agree": 1, "disagree": 0}, "mean_difference": 0.279, "mean_absolute_difference_as_percent_of_the_mean_size": 149.9, "mean_absolute_difference_in_changes_between_members_as_percent_of_their_mean_size": 2.4}}}]}